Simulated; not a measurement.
{"formula": "RuO2", "space_group": "Pa-3", "property": "formation and cohesive energy", "units": {"formation energy": "eV per atom", "cohesive energy": "eV per atom"}, "notes": ["These energies are for 0 K, without zero-point motion, and without spin–orbit coupling unless their method names it.", "The starting structure is a calculated one from the Materials Project, with 12 atoms in the primitive cell.", "Each ground state has the lowest of a few collinear magnetic orders, which needn't be the real crystal's.", "A method without structure_from relaxed the crystal itself. Its time sums all of its runs on this crystal, with any search of magnetic orders. A method with structure_from starts from that ground state, whose runs its time leaves out, and so does one with relaxed_again_from, which then relaxes the crystal by its own method. Runs on elements and free atoms, which many crystals share, are mostly left out too. Machines differ, so like runs' times can differ severalfold. K-points are counted before symmetry."], "notes_on_several_methods": [{"methods": ["LAK", "MS2", "r²SCAN", "r²SCAN+D3", "r²SCAN+D4", "r²SCAN+rVV10", "SCAN"], "note": "The ground state's runs didn't search the filling of the open d or f shell, so a state of lower energy, perhaps with a gap, may have been missed."}], "calculated": {"the local density approximation": [{"method": "LDA", "program": "our DFT code", "notes": ["Its PAW files were made for PBE, and in tests two programs' LDA formation energies typically differed by 0.01 eV per atom, and by 0.02 in oxides."], "values": {"formation energy": -1.358}, "magnetic_order": "none", "vCPU_hours": 0.21, "longest_run": "Our DFT code, LDA single point (24 atoms, 128 k-points, spin-polarised, light settings): 64 s on 4 vCPUs (Intel Xeon)"}], "GGAs": [{"method": "BLYP", "program": "our DFT code", "values": {"formation energy": -1.045}, "magnetic_order": "none", "vCPU_hours": 0.34, "longest_run": "Our DFT code, BLYP single point (24 atoms, 128 k-points, spin-polarised, light settings): 88 s on 4 vCPUs (Intel Xeon)"}, {"method": "PBE", "program": "our DFT code", "values": {"formation energy": -0.948}, "magnetic_order": "none", "vCPU_hours": 0.29, "longest_run": "Our DFT code, PBE single point (24 atoms, 128 k-points, spin-polarised, light settings): 69 s on 4 vCPUs (Intel Xeon)"}, {"method": "PBEsol", "program": "our DFT code", "values": {"formation energy": -1.064}, "magnetic_order": "none", "vCPU_hours": 0.3, "longest_run": "Our DFT code, PBEsol single point (24 atoms, 128 k-points, spin-polarised, light settings): 76 s on 4 vCPUs (Intel Xeon)"}, {"method": "revPBE", "program": "our DFT code", "values": {"formation energy": -0.768}, "magnetic_order": "none", "vCPU_hours": 0.3, "longest_run": "Our DFT code, revPBE single point (24 atoms, 128 k-points, spin-polarised, light settings): 54 s on 4 vCPUs (AMD EPYC)"}, {"method": "RPBE", "program": "our DFT code", "values": {"formation energy": -0.75}, "magnetic_order": "none", "vCPU_hours": 0.29, "longest_run": "Our DFT code, RPBE single point (24 atoms, 128 k-points, spin-polarised, light settings): 85 s on 4 vCPUs (Intel Xeon)"}], "GGAs with dispersion forces": [{"method": "BEEF-vdW", "program": "VASP 6.6.1", "values": {"formation energy": -0.923}, "magnetic_order": "none"}, {"method": "optB86b-vdW", "program": "VASP 6.6.1", "values": {"formation energy": -1.153}, "magnetic_order": "none"}, {"method": "optB88-vdW", "program": "VASP 6.6.1", "values": {"formation energy": -1.225}, "magnetic_order": "none"}, {"method": "PBE+D3", "program": "our DFT code", "values": {"formation energy": -0.979}, "magnetic_order": "none", "vCPU_hours": 0.25, "longest_run": "Our DFT code, PBE+D3 single point (24 atoms, 128 k-points, spin-polarised, light settings): 51 s on 4 vCPUs (AMD EPYC)"}, {"method": "rev-vdW-DF2", "program": "VASP 6.6.1", "values": {"formation energy": -1.139}, "magnetic_order": "none"}, {"method": "revPBE+D3", "program": "our DFT code", "values": {"formation energy": -0.842}, "magnetic_order": "none", "vCPU_hours": 0.24, "longest_run": "Our DFT code, revPBE+D3 single point (24 atoms, 128 k-points, spin-polarised, light settings): 49 s on 4 vCPUs (AMD EPYC)"}, {"method": "rVV10", "program": "VASP 6.6.1", "values": {"formation energy": -1.198}, "magnetic_order": "none"}, {"method": "vdW-DF-cx", "program": "VASP 6.6.1", "values": {"formation energy": -1.1}, "magnetic_order": "none"}, {"method": "vdW-DF2", "program": "VASP 6.6.1", "values": {"formation energy": -1.278}, "magnetic_order": "none"}, {"method": "vdW-DF3-opt2", "program": "VASP 6.6.1", "values": {"formation energy": -1.182}, "magnetic_order": "none"}], "meta-GGAs": [{"method": "LAK", "program": "VASP 6.6.1", "values": {"formation energy": -1.257}, "magnetic_order": "antiferromagnetic"}, {"method": "MS2", "program": "VASP 6.6.1", "notes": ["In our tests on magnetic metals, MS2's runs in VASP on one structure settled in states up to 0.17 eV per atom apart."], "values": {"formation energy": -1.075}, "magnetic_order": "ferromagnetic"}, {"method": "revTPSS", "program": "VASP 6.6.1", "notes": ["In our tests this functional took one or more elements, which it isn't run on, to energies that seem too low by over 0.1 eV per atom. A compound could do the same."], "values": {"formation energy": -0.937}, "magnetic_order": "none"}, {"method": "r²SCAN", "program": "our DFT code", "values": {"formation energy": -1.12, "cohesive energy": 5.11}, "magnetic_order": "antiferromagnetic", "vCPU_hours": 2.3, "longest_run": "Our DFT code, r²SCAN relaxation (12 atoms, 432 k-points, spin-polarised, 5 steps): 2.6 min on 16 vCPUs (AMD EPYC)"}, {"method": "r²SCAN", "program": "VASP 6.6.1", "values": {"formation energy": -1.131, "cohesive energy": 5.1}, "magnetic_order": "antiferromagnetic"}, {"method": "r²SCAN+D3", "program": "our DFT code", "values": {"formation energy": -1.135}, "magnetic_order": "antiferromagnetic, undecided", "vCPU_hours": 1.9, "longest_run": "Our DFT code, r²SCAN+D3 single point with band energies (12 atoms, 700 k-points, bands at 534 k-points, spin-polarised): 80 s on 16 vCPUs (AMD EPYC)"}, {"method": "r²SCAN+D4", "program": "our DFT code", "values": {"formation energy": -1.166}, "magnetic_order": "antiferromagnetic, undecided", "vCPU_hours": 2.2, "longest_run": "Our DFT code, r²SCAN+D4 relaxation (12 atoms, 432 k-points, spin-polarised, 5 steps): 2.8 min on 16 vCPUs (Intel Xeon)"}, {"method": "r²SCAN+rVV10", "program": "our DFT code", "values": {"formation energy": -1.181, "cohesive energy": 5.31}, "magnetic_order": "antiferromagnetic, undecided", "vCPU_hours": 2.2, "longest_run": "Our DFT code, r²SCAN+rVV10 relaxation (12 atoms, 432 k-points, spin-polarised, 6 steps): 2.1 min on 16 vCPUs (Intel Xeon)"}, {"method": "SCAN", "program": "VASP 6.6.1", "values": {"formation energy": -1.165}, "magnetic_order": "antiferromagnetic"}], "hybrid functionals": [{"method": "B3LYP", "program": "our DFT code", "values": {"formation energy": -1.084}, "magnetic_order": "antiferromagnetic", "vCPU_hours": 39, "longest_run": "Our DFT code, B3LYP relaxation (12 atoms, 5×5×5 k-mesh, spin-polarised, 7 steps): 20 min on 16 vCPUs (AMD EPYC)"}, {"method": "HSE06", "program": "our DFT code", "values": {"formation energy": -0.958}, "magnetic_order": "antiferromagnetic", "vCPU_hours": 26, "longest_run": "Our DFT code, HSE06 relaxation (12 atoms, 5×5×5 k-mesh, spin-polarised, 5 steps): 14 min on 16 vCPUs (AMD EPYC)"}, {"method": "HSE06+D3", "program": "our DFT code", "values": {"formation energy": -0.944}, "magnetic_order": "antiferromagnetic", "vCPU_hours": 29, "longest_run": "Our DFT code, HSE06+D3 relaxation (12 atoms, 5×5×5 k-mesh, spin-polarised, 6 steps): 19 min on 16 vCPUs (AMD EPYC)"}, {"method": "HSEsol", "program": "our DFT code", "values": {"formation energy": -1.041}, "magnetic_order": "antiferromagnetic", "vCPU_hours": 26, "longest_run": "Our DFT code, HSEsol relaxation (12 atoms, 5×5×5 k-mesh, spin-polarised, 6 steps): 13 min on 16 vCPUs (AMD EPYC)"}, {"method": "PBE0", "program": "our DFT code", "values": {"formation energy": -0.986}, "magnetic_order": "antiferromagnetic", "vCPU_hours": 32, "longest_run": "Our DFT code, PBE0 relaxation (12 atoms, 5×5×5 k-mesh, spin-polarised, 5 steps): 20 min on 16 vCPUs (AMD EPYC)"}, {"method": "r²SCAN0", "program": "our DFT code", "values": {"formation energy": -1.176}, "magnetic_order": "antiferromagnetic", "vCPU_hours": 23, "longest_run": "Our DFT code, r²SCAN0 relaxation (12 atoms, 5×5×5 k-mesh, spin-polarised, 6 steps): 9.9 min on 16 vCPUs (AMD EPYC)"}, {"method": "r²SCANh", "program": "our DFT code", "values": {"formation energy": -1.114}, "magnetic_order": "antiferromagnetic", "vCPU_hours": 20, "longest_run": "Our DFT code, r²SCANh relaxation (12 atoms, 5×5×5 k-mesh, spin-polarised, 6 steps): 11 min on 16 vCPUs (AMD EPYC)"}]}, "without_a_value": [{"methods": ["AM05 in VASP"], "why": "It ran, and gave no value of this that we count. Its report says: Elemental O couldn't be calculated in AM05, so there is no formation energy."}, {"methods": ["OFR2 in VASP"], "why": "Our set-up doesn't run it."}]}